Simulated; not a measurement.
{"formula": "SrAg2SnSe2S2", "space_group": "C2", "property": "relaxed structure and formation energy", "method": {"name": "r²SCAN+rVV10", "program": "dft", "known_error": "On compounds with a large volume per atom in our tests, it missed measured formation enthalpies by 0.06 eV per atom and volumes by 1.7% on average. Its competing phases and elements may have used any of our builds. Put on one zero, their energies agreed within 0.13 meV per atom in nine of ten, but about one magnetic run in fifty ended in another state."}, "notes": ["A learned potential took the relaxation's first steps, and DFT finished it. No distortion of lower symmetry was looked for, except any that an order of spins or orbitals brings, so the crystal may be unstable against one.", "The values with spin–orbit coupling rest on a further run, with no atom moved. All the others leave it out.", "The hull is built from a list of measured and predicted phases of these elements, in the same method. Most of those were relaxed by a learned potential and then loosely by DFT, which in a few left the potential's cell as it was.", "In our tests the cohesive energies of 22 transition metals missed by 0.4 eV per atom on average, and a compound carries its elements' errors in proportion.", "Our list of phases has no other structure of this formula, so none was compared.", "r²SCAN+rVV10 puts Cu's and Ag's filled d levels too high, so such a compound's gap is typically 0.6 to 1.1 eV too narrow, and can close."], "caution": "Some of these results are doubtful; see the notes after them.", "structure": {"cell": {"a": 10.641, "b": 7.027, "c": 7.218, "beta": 132.26}, "sites": [["Ag", "4c", 0.1878, 0, 0.6705], ["Sr", "2a", 0, -0.0101, 0], ["Sn", "2b", 0, 0.5036, 0.5], ["Se", "4c", 0.1782, 0.2902, 0.8809], ["S", "4c", 0.1791, 0.6978, 0.485]], "relaxed_in": "r²SCAN+rVV10", "before_relaxation": {"source": "a calculated one from the Open Quantum Materials Database", "space_group": "C2", "cell": {"a": 10.84, "b": 7.071, "c": 7.432, "beta": 132.48}, "sites": [["Ag", "4c", 0.1898, 0, 0.6752], ["Sr", "2a", 0, 0.0025, 0], ["Sn", "2b", 0, 0.5092, 0.5], ["Se", "4c", 0.1821, 0.2934, 0.8773], ["S", "4c", 0.1824, 0.7009, 0.4929]]}}, "values": {"formation_energy_eV_per_atom": -0.836, "energy_above_hull_meV_per_atom": 25, "cohesive_energy_eV_per_atom": 3.75, "band_gap_eV": 0.33, "gap_is_direct": false, "least_direct_gap_eV": 0.81, "density_g_per_cm3": 5.36, "volume_Å3_per_atom": 24.96, "magnetic_order": "none", "formation_energy_with_spin_orbit_eV_per_atom": -0.833, "band_gap_with_spin_orbit_eV": 0.33, "least_direct_gap_with_spin_orbit_eV": 0.81, "dimensions_of_bonding": 3, "is_polar": true, "nearest_neighbours_Å": {"Sn–S": 2.41, "Ag–S": 2.48, "Sn–Se": 2.53, "Sr–Se": 3.24}, "neighbours": {"Ag": "2 S at 2.48 and 2.71 Å, 2 Se at 2.59 and 2.91 Å and 1 Ag at 2.97 Å [AgS₂Se₂, with angles of 86 to 172°]", "Sr": "4 Se (2 at 3.24 and 2 at 3.31 Å) and 4 S (2 at 3.25 and 2 at 3.34 Å) [SrSe₄S₄ triangular dodecahedron]", "Sn": "2 S at 2.41 Å and 2 Se at 2.53 Å [SnS₂Se₂ tetrahedron]", "Se": "1 Sn at 2.53 Å, 2 Ag at 2.59 and 2.91 Å and 2 Sr at 3.24 and 3.31 Å", "S": "1 Sn at 2.41 Å, 2 Ag at 2.48 and 2.71 Å and 2 Sr at 3.25 and 3.34 Å"}, "shortest_distances_of_other_pairs_Å": {"Ag–Sn": 3.79, "Ag–Sr": 3.8, "Sr–Sn": 3.94}, "lowest_mixture_of_other_formulas": [{"formula": "Ag8SnSe6", "space_group": "Pmn2_1", "share_of_atoms": 0.438, "formation_energy_eV_per_atom": -0.191, "structure_is_from": "the Materials Project"}, {"formula": "SrSnS3", "space_group": "Pnma", "share_of_atoms": 0.354, "formation_energy_eV_per_atom": -1.339, "structure_is_from": "the Materials Project"}, {"formula": "SrS", "space_group": "Fm-3m", "share_of_atoms": 0.075, "formation_energy_eV_per_atom": -2.489, "structure_is_from": "the Materials Project"}, {"formula": "AgSnSe2", "space_group": "R-3m", "share_of_atoms": 0.067, "formation_energy_eV_per_atom": -0.357, "structure_is_from": "the Materials Project"}, {"formula": "Sr2SnSe5", "space_group": "P2_12_12", "share_of_atoms": 0.067, "formation_energy_eV_per_atom": -1.394, "structure_is_from": "the Materials Project"}], "energy_above_that_mixture_meV_per_atom": 25}, "notes_on_the_results": {"notes": ["With a gap as narrow as this crystal's, r²SCAN+rVV10 can put the wrong valley lowest, as it does in Ge.", "Through its 2 Se and 2 S, Ag shares edges with 4 Sr, and corners with 4 Ag (Ag–S/Se–Ag 145 to 150°) and 4 Sn. Through its 4 Se and 4 S, Sr shares edges with 8 Ag and 2 Sn, and corners with 8 Sr and 4 Sn. Through its 2 Se and 2 S, Sn shares edges with 2 Sr, and corners with 8 Ag and 4 Sr.", "The formation energy is relative to fcc Ag, fcc Sr (ferromagnetic in r²SCAN+rVV10, unlike the real metal; the moments lower that metal by about 8 meV per Sr atom), grey Sn, trigonal Se and orthorhombic S₈.", "No moments survive from a start with parallel spins.", "The band gap is indirect, from the zone-boundary point k = (1, 0, 0) to Γ. The least direct gap lies at the zone-boundary point k = (1, 0, 0). Here k is in the reciprocal axes of the conventional cell."]}, "run_times": {"relaxation_and_ground_state": ["The learned potential PET-MAD, first guess at the structure, which DFT may not use (8 atoms): 11 s on 4 vCPUs (AMD EPYC).", "r²SCAN+rVV10 single point, 4 runs (8 atoms): from 12 s (4×4×4 k-mesh) to 25 s (6×6×6 k-mesh) on 4 vCPUs (AMD EPYC), summing to 79 s.", "r²SCAN+rVV10 relaxation (8 atoms, 100 k-points, 8 steps): 17 s on 16 vCPUs (AMD EPYC).", "r²SCAN+rVV10 single point with band energies (8 atoms, 108 k-points, bands at 164 k-points): 13 s on 16 vCPUs (AMD EPYC).", "r²SCAN+rVV10 single point with band energies (8 atoms, 108 k-points, bands at 10 k-points): 14 s on 4 vCPUs (AMD EPYC).", "r²SCAN+rVV10+SOC single point with band energies (8 atoms, 4×4×4 k-mesh, bands at 11 k-points): 17 s on 16 vCPUs (AMD EPYC).", "Together these used 19 vCPU-minutes."]}}